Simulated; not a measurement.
{"formula": "MgZnTeSe", "space_group": "R3m", "property": "relaxed structure and formation energy", "method": {"name": "r²SCAN+rVV10", "program": "dft", "known_error": "On compounds with a large volume per atom in our tests, it missed measured formation enthalpies by 0.06 eV per atom and volumes by 1.7% on average. Its competing phases and elements may have used any of our builds. Put on one zero, their energies agreed within 0.13 meV per atom in nine of ten, but about one magnetic run in fifty ended in another state."}, "notes": ["A learned potential took the relaxation's first steps, and DFT finished it. No distortion of lower symmetry was looked for, except any that an order of spins or orbitals brings, so the crystal may be unstable against one.", "The values with spin–orbit coupling rest on a further run, with no atom moved. All the others leave it out.", "The hull is built from a list of measured and predicted phases of these elements, in the same method. Most of those were relaxed by a learned potential and then loosely by DFT, which in a few left the potential's cell as it was.", "Our list of phases has no other structure of this formula, so none was compared.", "The gap in r²SCAN+rVV10 is typically 20 to 30% too narrow, by our tests.", "With spin–orbit coupling a gap in r²SCAN+rVV10 is usually too narrow, so it needn't be nearer the real one than the gap without."], "structure": {"cell": {"a": 4.263, "c": 20.817}, "sites": [["Mg", "3a", 0, 0, 0], ["Zn", "3a", 0, 0, 0.4881], ["Te", "3a", 0, 0, 0.8654], ["Se", "3a", 0, 0, 0.37]], "relaxed_in": "r²SCAN+rVV10", "before_relaxation": {"source": "a calculated one, made by putting other elements into a structure from the Materials Project or the Crystallography Open Database and relaxing it with the learned potential PET-OMat", "space_group": "R3m", "cell": {"a": 4.32, "c": 21.095}, "sites": [["Mg", "3a", 0, 0, 0], ["Zn", "3a", 0, 0, 0.4883], ["Te", "3a", 0, 0, 0.8656], ["Se", "3a", 0, 0, 0.3701]]}}, "values": {"formation_energy_eV_per_atom": -0.966, "energy_above_hull_meV_per_atom": 38, "cohesive_energy_eV_per_atom": 3.14, "band_gap_eV": 2.17, "gap_is_direct": true, "least_direct_gap_eV": 2.17, "density_g_per_cm3": 4.51, "volume_Å3_per_atom": 27.3, "magnetic_order": "none", "formation_energy_with_spin_orbit_eV_per_atom": -0.96, "band_gap_with_spin_orbit_eV": 1.92, "least_direct_gap_with_spin_orbit_eV": 1.92, "dimensions_of_bonding": 3, "is_polar": true, "nearest_neighbours_Å": {"Zn–Se": 2.46, "Mg–Se": 2.58, "Zn–Te": 2.63}, "neighbours": {"Mg": "3 Se at 2.58 Å and 1 Te at 2.80 Å [MgSe₃Te tetrahedron]", "Zn": "1 Se at 2.46 Å and 3 Te at 2.63 Å [ZnSeTe₃ tetrahedron]", "Te": "3 Zn at 2.63 Å and 1 Mg at 2.80 Å", "Se": "1 Zn at 2.46 Å and 3 Mg at 2.58 Å"}, "lowest_mixture_of_other_formulas": [{"formula": "MgSe", "space_group": "Fm-3m", "share_of_atoms": 0.5, "formation_energy_eV_per_atom": -1.473, "structure_is_from": "the Materials Project"}, {"formula": "ZnTe", "space_group": "F-43m", "share_of_atoms": 0.5, "formation_energy_eV_per_atom": -0.534, "structure_is_from": "the Materials Project"}], "energy_above_that_mixture_meV_per_atom": 38}, "notes_on_the_results": {"notes": ["Through its 1 Te and 3 Se, Mg shares corners with 6 Mg (Mg–Se–Mg 112°) and 6 Zn. Through its 3 Te and 1 Se, Zn shares corners with 6 Mg and 6 Zn (Zn–Te–Zn 109°).", "The formation energy is relative to hcp Mg, hcp Zn, trigonal Te and trigonal Se.", "No moments survive from a start with parallel spins.", "The band gap is direct, at Γ."]}, "run_times": {"relaxation_and_ground_state": ["The learned potential PET-MAD, first guess at the structure, which DFT may not use (4 atoms): 12 s on 4 vCPUs (AMD EPYC).", "r²SCAN+rVV10 single point, 3 runs (4 atoms): from 5 s (108 k-points, spin-polarised) to 10 s (392 k-points) on 4 vCPUs, summing to 21 s.", "r²SCAN+rVV10 relaxation (4 atoms, 108 k-points, 5 steps): 14 s on 4 vCPUs (Intel Xeon Platinum 8175M).", "r²SCAN+rVV10 single point with band energies, 2 runs (4 atoms, 108 k-points): 4 s (bands at 3 k-points) and 9 s (bands at 68 k-points) on 4 vCPUs.", "r²SCAN+rVV10+SOC single point with band energies, 2 runs (4 atoms, 64 k-points): 9 s (bands at 8 k-points) and 13 s (with a search for the band edges over many further k-points) on 4 vCPUs (Intel Xeon 6975P-C).", "Together these used 5.5 vCPU-minutes."]}}